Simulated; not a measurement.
{"formula": "La2MgPd5", "space_group": "I4mm", "property": "plasma frequency and Fermi velocity", "method": {"name": "r²SCAN", "program": "The DFT code and BoltzTraP2 26.3.1", "known_error": "In our tests on 28 metals, its plasma frequencies missed the measured ones by 13% in the median and were mostly too high, most of all in the magnets Fe and FeSn, at 1.7 and 2.6 times the measured."}, "notes": ["BoltzTraP2 interpolated the bands from 288 irreducible k-points. The sums over the Fermi surface are at 300 K, without spin–orbit coupling. The plasma frequency is Drude's, unscreened. All electrons are taken to have one mean free path λ, which isn't calculated. Correlations that make electrons heavier are left out."], "structure": {"cell": {"a": 6.381, "c": 8.011}, "sites": [["La", "4b", 0, 0.5, 0], ["Mg", "2a", 0, 0, 0.1787], ["Pd", "2a", 0, 0, 0.506], ["Pd", "8c", 0.2181, 0.2181, 0.7609]], "relaxed_in": "r²SCAN", "starting_structure": "a calculated one from the Alexandria database"}, "values": {"plasma_frequency_eV": 3.05, "rms_fermi_velocity_1e5_m_per_s": 4.1, "resistivity_times_mean_free_path_1e-16_ohm_m2": 25.2, "lowest_plasma_frequency_eV": 2.84, "highest_plasma_frequency_eV": 3.15, "resistivity_times_mean_free_path_along_best_axis_1e-16_ohm_m2": 23.3, "resistivity_times_mean_free_path_along_worst_axis_1e-16_ohm_m2": 30.4}, "ground_state": {"method": "r²SCAN", "program": "dft", "energy_above_hull_meV_per_atom": 106, "magnetic_order": "none"}, "notes_on_the_results": {"notes": ["The plasma frequency is 3.15 eV in the ab plane and 2.84 along c, with a root mean square of 3.05. On their own k-mesh, these sums have 0.43 states per eV and atom at the Fermi level.", "The resistivity times λ is 23.3 × 10⁻¹⁶ Ω m² in the ab plane and 30.4 along c, with a harmonic mean of 25.2."]}, "run_times": {"this_property": ["r²SCAN single point with band energies, 2 runs (8 atoms, 7×7×7 k-mesh): 13 s (bands at 50 k-points) and 26 s (bands at 126 k-points) on 4 vCPUs (AMD EPYC).", "r²SCAN single point with band energies, 3 runs (8 atoms, 7×7×7 k-mesh): from 18 s (bands at 288 k-points) to 27 s (bands at 320 k-points) on 16 vCPUs, summing to 67 s.", "BoltzTraP2, band interpolation and Boltzmann transport, 3 runs (8 atoms, 5 bands): from 5 s (50 irreducible k-points) to 7 s (288 irreducible k-points) on 4 vCPUs (AMD EPYC), summing to 18 s.", "Together these used 22 vCPU-minutes."]}}